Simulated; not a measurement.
{"formula": "YMgFe2O6", "space_group": "P1", "property": "relaxed structure and formation energy", "method": {"name": "r²SCAN+U (U = 2.5 eV on Fe)", "program": "dft", "known_error": "On oxides and halides with a U in our tests, it missed measured formation enthalpies by 0.03 eV per atom and volumes by 1% on average. Its competing phases and elements may have used any of our builds. Put on one zero, their energies agreed within 0.13 meV per atom in nine of ten, but about one magnetic run in fifty ended in another state."}, "notes": ["The hull is built from a list of measured and predicted phases of these elements, in the same method. Most of those were relaxed by a learned potential and then loosely by DFT, which in a few left the potential's cell as it was.", "The energies of the metals with a U, and of O₂, F₂ and Cl₂, each have a shift that is fitted to measured formation enthalpies.", "A label such as Y1 counts that element's sites, in the structure's order.", "The formation energy is relative to hcp Y (ferromagnetic in r²SCAN, unlike the real metal; the moments lower that metal by about 40 meV per Y atom), hcp Mg, Fe's fitted energy and O₂'s fitted energy.", "Our list of phases has no other structure of this formula, so none was compared.", "In our tests on oxides, the gap in r²SCAN with a U missed measured ones by 0.5 eV on average, and was about as often too wide as too narrow.", "r²SCAN+U can choose the wrong magnetic order, or give one to a crystal that really has none."], "caution": "Some of these results are doubtful; see the notes after them.", "structure": {"cell": {"a": 5.161, "b": 5.55, "c": 7.369, "alpha": 88.8, "beta": 89.18, "gamma": 89.66}, "sites": [["Y", "1a", 0, 0, 0], ["Y", "1a", 0.5004, 0.3354, 0.4952], ["Mg", "1a", 0.4691, 0.4755, 0.9808], ["Mg", "1a", 0.9699, 0.8554, 0.4657], ["Fe", "1a", 0.484, 0.9091, 0.2484], ["Fe", "1a", 0.4872, 0.8931, 0.7437], ["Fe", "1a", 0.9845, 0.4334, 0.2452], ["Fe", "1a", 0.9886, 0.4416, 0.7528], ["O", "1a", 0.085, 0.4747, 0.5125], ["O", "1a", 0.1619, 0.7434, 0.2073], ["O", "1a", 0.1937, 0.7209, 0.8239], ["O", "1a", 0.2724, 0.2394, 0.8069], ["O", "1a", 0.3014, 0.246, 0.1893], ["O", "1a", 0.3493, 0.9484, 0.5106], ["O", "1a", 0.5877, 0.8663, 0.9908], ["O", "1a", 0.6677, 0.5765, 0.7044], ["O", "1a", 0.6819, 0.6269, 0.3197], ["O", "1a", 0.7794, 0.066, 0.6825], ["O", "1a", 0.794, 0.116, 0.3027], ["O", "1a", 0.8547, 0.3884, 0.9913]], "relaxed_in": "r²SCAN+U (U = 2.5 eV on Fe)", "before_relaxation": {"source": "a guess, made by putting other elements into a known structure and scaling its cell", "space_group": "Pmn2_1", "cell": {"a": 7.529, "b": 5.323, "c": 5.321}, "sites": [["Mg", "2a", 0, 0.2136, 0], ["Y", "2a", 0, 0.7223, 0.4842], ["Fe", "4b", 0.2492, 0.2499, 0.4901], ["O", "2a", 0, 0.2636, 0.5696], ["O", "2a", 0, 0.7667, 0.9191], ["O", "4b", 0.2081, 0.4673, 0.2074], ["O", "4b", 0.2116, 0.9721, 0.2683]]}}, "values": {"formation_energy_eV_per_atom": -2.396, "energy_above_hull_meV_per_atom": 83, "band_gap_eV": 0.46, "gap_is_direct": false, "least_direct_gap_eV": 0.75, "density_g_per_cm3": 5.05, "volume_Å3_per_atom": 10.55, "magnetic_order": "ferrimagnetic", "kind_of_order_is_decided_in_this_method": true, "net_moment_μB_per_formula_unit": 0.0, "dimensions_of_bonding": 3, "is_polar": true, "nearest_neighbours_Å": {"Fe–O": 1.84, "Mg–O": 2.05, "Y–O": 2.23}, "neighbours": {"Y1 and Y2": "8 O at 2.23 to 2.63 Å [1 more O at 3.12 Å]", "Mg1 and Mg2": "7 O (6 at 2.05 to 2.33 and 1 at 2.74 to 2.79 Å) [more O from 2.89 Å]", "Fe1 and Fe3": "6 O at 1.93 to 2.13 Å [FeO₆ octahedron, uneven bonds, angles 83 to 99°]", "Fe2 and Fe4": "6 O (5 at 1.84 to 2.01 and 1 at 2.27 to 2.42 Å) [FeO₆ octahedron, uneven bonds, angles 83 to 103°]", "O1": "2 Fe at 1.84 and 2.06 Å, 1 Mg at 2.21 Å and 1 Y at 2.28 Å", "O2 and O8": "2 Fe at 1.85 to 2.01 Å (137 to 143° apart), 2 Mg (1 at 2.23 to 2.33 and 1 at 2.74 to 2.79 Å) and 1 Y at 2.23 to 2.25 Å", "O3, O6, O7, O9 and O12": "2 Fe at 1.88 to 2.06 Å, 1 Y at 2.25 to 2.29 Å and 1 Mg at 2.05 to 2.27 Å", "O4 and O10": "2 Fe (1 at 1.84 to 1.88 and 1 at 2.27 to 2.42 Å), 1 Mg at 2.12 to 2.21 Å and 2 Y at 2.38 to 2.63 Å", "O5 and O11": "2 Fe at 1.98 to 2.13 Å, 1 Mg at 2.07 to 2.15 Å and 2 Y at 2.40 to 2.55 Å"}, "shortest_distances_of_other_pairs_Å": {"Mg–Fe": 2.87, "Y–Fe": 3.02, "Y–Mg": 3.51, "Fe–Fe": 3.59}, "lowest_mixture_of_other_formulas": [{"formula": "YFeO3", "space_group": "Pnma", "share_of_atoms": 0.5, "formation_energy_eV_per_atom": -2.871, "structure_is_from": "the Materials Project"}, {"formula": "MgFe2O4", "space_group": "P4_122", "share_of_atoms": 0.35, "formation_energy_eV_per_atom": -2.111, "structure_is_from": "the Materials Project"}, {"formula": "MgO", "space_group": "Fm-3m", "share_of_atoms": 0.1, "formation_energy_eV_per_atom": -3.047, "structure_is_from": "the Materials Project"}, {"formula": "O2", "share_of_atoms": 0.05}], "energy_above_that_mixture_meV_per_atom": 83}, "notes_on_the_results": {"notes": ["DFT reaches this structure both by itself and after a learned potential has taken the relaxation's first steps. No distortion of lower symmetry was looked for, except any that an order of spins or orbitals brings, so the crystal may be unstable against one.", "The crystal's relaxation began in space group Pmn2_1 with 20 atoms in the primitive cell, and didn't keep that symmetry.", "Through its 8 O, each Y shares faces with 2 Fe, edges with 3 Mg and 4 Fe, and corners with 4 Y, 3 Mg and 2 Fe. Through its 7 O, each Mg shares a face with 1 Fe, edges with 3 Y and 4 Fe, and corners with 3 Y, 2 Mg and 3 Fe. Through their 6 O, Fe1 and Fe4 each share a face with 1 Y, edges with 2 Y and 3 Mg, and corners with 1 Y, 1 Mg and 6 Fe (Fe–O–Fe 135 to 147°). Through their 6 O, Fe2 and Fe3 each share faces with 1 Y and 1 Mg, edges with 2 Y and 1 Mg, and corners with 1 Y, 2 Mg and 6 Fe (Fe–O–Fe 135 to 147°).", "Its opposed Fe moments are equal, as in an antiferromagnet, and it counts as ferrimagnetic only because no symmetry relates their sites.", "Against the structure on which the magnetic orders were first compared, the lowest one's relaxation strains the crystal by up to 2.5% and shifts atoms by up to 0.28 Å.", "Occupations of the d shells' natural orbitals, out of 1 for each spin, with U = 2.5 eV on Fe: Fe2, majority 1.00 × 2, 0.99, 0.98, 0.74 and minority 0.38, 0.27, 0.17, 0.16, 0.13; Fe4, majority 1.00 × 2, 0.99, 0.98, 0.72 and minority 0.38, 0.28, 0.18, 0.16, 0.14; Fe1, majority 1.00 × 3, 0.98, 0.96 and minority 0.29, 0.25, 0.12, 0.11, 0.10; Fe3, majority 1.00 × 3, 0.98, 0.97 and minority 0.30, 0.24, 0.11 × 2, 0.09.", "The electrons with a U may settle in several states, and this is the lowest that a search found in this cell.", "The band gap runs from the top of the valence bands at the zone-boundary point k = (0.5, 0, 0) in the spin of the negative moments to the bottom of the conduction bands at the zone-boundary point k = (0.5, 0.5, 0.5) in the other. The least direct gap within one spin lies at a point near k = (0.31, −0.23, 0.46). Here k is in the reciprocal axes of the conventional cell."]}, "run_times": {"relaxation_and_ground_state": ["The learned potential PET-OMat, first guess at the structure, which DFT may not use (20 atoms): 12 s on 4 vCPUs (AMD EPYC).", "r²SCAN+U single point, 8 runs (20 atoms): from 22 s (24 k-points, spin-polarised, light settings) to 87 s (54 k-points, spin-polarised) on 4 vCPUs (Intel Xeon), summing to 5.3 min.", "r²SCAN+U single point, 31 runs (spin-polarised): from 8 s (20 atoms, 48 k-points) to 4.1 min (40 atoms, 240 k-points) on 16 vCPUs, summing to 33 min.", "r²SCAN+U search for the lowest filling of the orbitals, 5 runs (20 atoms, spin-polarised, light settings): from 27 s to 2.6 min (both of those: 12 k-points) on 4 vCPUs (Intel Xeon), summing to 5.2 min.", "r²SCAN+U relaxation, 12 runs (spin-polarised): from 25 s (20 atoms, 200 k-points, 6 steps) to 8.5 min (20 atoms, 192 k-points, 17 steps) on 16 vCPUs, summing to 32 min.", "r²SCAN+U single point with band energies, 3 runs (20 atoms, 480 k-points, spin-polarised): from 70 s (bands at 98 k-points) to 4.1 min (bands at 307 k-points) on 16 vCPUs, summing to 7.1 min.", "Together these used 20 vCPU-hours."]}}